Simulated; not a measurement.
{"formula": "Ca3Cu8Ga", "space_group": "R3m", "property": "plasma frequency and Fermi velocity", "method": {"name": "r²SCAN", "program": "The DFT code and BoltzTraP2 26.3.1", "known_error": "In our tests on 28 metals, its plasma frequencies missed the measured ones by 13% in the median and were mostly too high, most of all in the magnets Fe and FeSn, at 1.7 and 2.6 times the measured."}, "notes": ["BoltzTraP2 interpolated the bands from 826 irreducible k-points. The sums over the Fermi surface are at 300 K, without spin–orbit coupling. The plasma frequency is Drude's, unscreened. All electrons are taken to have one mean free path λ, which isn't calculated. Correlations that make electrons heavier are left out."], "structure": {"cell": {"a": 5.1, "c": 25.346}, "sites": [["Ca", "3a", 0, 0, 0], ["Ca", "3a", 0, 0, 0.1291], ["Ca", "3a", 0, 0, 0.5148], ["Cu", "3a", 0, 0, 0.3177], ["Cu", "3a", 0, 0, 0.8185], ["Cu", "9b", 0.168, 0.832, 0.3996], ["Cu", "9b", 0.1686, 0.8314, 0.9031], ["Ga", "3a", 0, 0, 0.6358]], "relaxed_in": "r²SCAN", "starting_structure": "a calculated one from the Alexandria database"}, "values": {"plasma_frequency_eV": 3.56, "rms_fermi_velocity_1e5_m_per_s": 4.2, "resistivity_times_mean_free_path_1e-16_ohm_m2": 18.6, "lowest_plasma_frequency_eV": 3.35, "highest_plasma_frequency_eV": 3.94, "resistivity_times_mean_free_path_along_best_axis_1e-16_ohm_m2": 17.0, "resistivity_times_mean_free_path_along_worst_axis_1e-16_ohm_m2": 19.5}, "ground_state": {"method": "r²SCAN", "program": "dft", "energy_above_hull_meV_per_atom": 96, "magnetic_order": "none"}, "notes_on_the_results": {"notes": ["The plasma frequency is 3.35 eV in the ab plane and 3.94 along c, with a root mean square of 3.56. On their own k-mesh, these sums have 0.44 states per eV and atom at the Fermi level.", "The resistivity times λ is 19.5 × 10⁻¹⁶ Ω m² in the ab plane and 17.0 along c, with a harmonic mean of 18.6."]}, "run_times": {"this_property": ["r²SCAN single point with band energies (12 atoms, 256 k-points, bands at 58 k-points): 47 s on 4 vCPUs (Intel Xeon).", "r²SCAN single point with band energies, 6 runs (12 atoms, 256 k-points): from 19 s (bands at 290 k-points) to 85 s (bands at 826 k-points) on 16 vCPUs, summing to 5.0 min.", "BoltzTraP2, band interpolation and Boltzmann transport, 4 runs (12 atoms): from 4 s (5 bands, 58 irreducible k-points) to 8 s (6 bands, 826 irreducible k-points) on 4 vCPUs (AMD EPYC), summing to 20 s.", "Together these used 85 vCPU-minutes."]}}